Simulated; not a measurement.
{"formula": "Ba3CaSn2", "space_group": "Ibam", "property": "surface energy and band edges", "of": {"face": "(0 1 1)", "termination": "Sn, with Ba at 0.46 Å beneath it as cut"}, "method": {"name": "r²SCAN on a slab, with HSE06 for the band edges that are marked so", "program": "dft", "known_error": "In our tests on ten faces, ionisation energies were on average 0.4 eV off in HSE06 and 0.8 in r²SCAN, and up to 1.1 and 1.7 too low (MgO), and seven faces' affinities 0.3 and 0.4 eV off on average, and up to 0.9 and 1.2; the surface energy is untested."}, "notes": ["The slab is bare and stoichiometric. A learned potential (PET-OMat) chose its cut and starting positions, from which r²SCAN relaxed it, with its middle held. A reconstruction may have been missed.", "The values leave out spin–orbit coupling."], "caution": "The crystal's structure or ground state is in some doubt; see the notes after the results.", "values": {"surface_energy_J_per_m2": 0.51, "ionisation_energy_eV": 3.0, "electron_affinity_eV": 2.69, "ionisation_energy_hse06_eV": 3.11, "electron_affinity_hse06_eV": 2.66, "gap_at_face_eV": 0.31, "tensile_surface_stress_averaged_over_directions_N_per_m": 0.3, "outer_atoms_move_out_from_slab_middle_A": {"Sn": -0.33}}, "structure": {"cell": {"a": 7.947, "b": 17.17, "c": 7.553}, "sites": [["Ba", "4a", 0, 0, 0.25], ["Ba", "8j", 0.2141, 0.3167, 0], ["Ca", "4b", 0.5, 0, 0.25], ["Sn", "8j", 0.2264, 0.6164, 0]], "relaxed_in": "r²SCAN", "starting_structure": "a calculated one from the Alexandria database", "slab": {"atoms": 36, "thickness_A": 20.7, "surface_cell": {"a": 7.95, "b": 10.19, "gamma": 113.0}}}, "ground_state": {"method": "r²SCAN", "program": "dft", "energy_above_hull_meV_per_atom": 58, "magnetic_order": "none"}, "notes_on_the_results": {"notes": ["The cut breaks 8.1 Ba–Sn (3.51 to 3.95 Å) and 2.7 Ca–Sn (3.29 Å) bonds per nm², besides 6.7 Ba–Ba (3.78 to 4.45 Å), 2.7 Ba–Ca (4.05 Å) and 1.3 Ca–Ca (3.78 Å) contacts, for the two new faces together.", "The remaining notes are on the crystal's structure and ground state.", "In r²SCAN, a gap as narrow as this crystal's is often half the real one, or less."]}, "run_times": {"this_property": ["The learned potential PET-OMat, first guess at the structure, which DFT may not use (12 atoms): 8 s on 4 vCPUs (Intel Xeon).", "The learned potential PET-OMat, screening and relaxations of candidate slabs, 3 runs (at most 128 atoms): from 46 s (1 face) to 3.0 min (12 faces) on 16 vCPUs (Intel Xeon), summing to 5.0 min.", "r²SCAN relaxation in a fixed cell, 8 runs (9 k-points, cell with vacuum): from 15 s (24 atoms, 4 steps) to 55 s (36 atoms, 6 steps) on 16 vCPUs, summing to 4.8 min.", "r²SCAN single point, 7 runs: from 27 s (12 atoms, 4×4×4 k-mesh) to 62 s (24 atoms, 16 k-points, cell with vacuum) on 4 vCPUs, summing to 4.9 min.", "r²SCAN single point, 10 runs (cell with vacuum): from 14 s (24 atoms, 6 k-points) to 34 s (36 atoms, 16 k-points) on 16 vCPUs, summing to 4.1 min.", "r²SCAN single point with band energies, 4 runs (36 atoms, cell with vacuum): from 51 s (16 k-points, bands at 16 k-points) to 88 s (12 k-points, bands at 17 k-points) on 16 vCPUs, summing to 4.7 min.", "r²SCAN single point with band energies, 2 runs (12 atoms, bands at 1 k-point): 13 s (32 k-points) and 15 s (48 k-points) on 4 vCPUs (Intel Xeon).", "HSE06 single point with band energies (12 atoms, 32 k-points, bands at 1 k-point): 25 s on 32 vCPUs (Intel Xeon).", "HSE06 single point, 4 runs (24 atoms, cell with vacuum): from 62 s to 2.0 min (both of those: 6 k-points) on 16 vCPUs (AMD EPYC), summing to 5.9 min.", "Together these used 7.1 vCPU-hours.", "These runs were for 4 cuts of its faces together."]}}